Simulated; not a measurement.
{"formula": "W2Ir9Pt", "space_group": "P4/mmm", "property": "Bader charges", "method": {"name": "r²SCAN, with Bader's analysis of the density", "program": "our DFT code", "known_error": "In our tests on over 100 crystals, our DFT code's and VASP's mean charges of an element differed by 0.01 e in the median, and by about 0.3 e at most, in perchlorates, where our DFT code's match a calculation with all the electrons."}, "notes": ["Sites are numbered by element in the order of the structure's list, and are given only where an element's atoms differ by 0.05 e or more.", "A Bader charge is not an oxidation state: in a salt it's usually smaller, and in an alloy it also counts how the atoms share the space.", "Our own script averages the atoms' charges, and gives any maximum of the density on a bond between two like atoms of a non-metal or metalloid to those atoms.", "Electrons between the atoms, as in an electride, count as an atom's unless the density has a maximum there.", "The values leave out spin–orbit coupling."], "structure": {"cell": {"a": 3.874, "c": 11.596}, "sites": [["W", "2g", 0, 0, 0.3279], ["Ir", "1c", 0.5, 0.5, 0], ["Ir", "2e", 0, 0.5, 0.5], ["Ir", "2h", 0.5, 0.5, 0.3352], ["Ir", "4i", 0, 0.5, 0.1731], ["Pt", "1a", 0, 0, 0]], "relaxed_in": "r²SCAN", "starting_structure": "a calculated one from the Alexandria database"}, "values": {"mean_charges_e": {"W": 1.38, "Ir": -0.28, "Pt": -0.21}, "charges_of_unlike_sites_e": {"Ir1": -0.05, "Ir2": -0.43, "Ir3": -0.39, "Ir4": -0.22}, "mean_basin_volumes_Å3": {"W": 11.7, "Ir": 15.0, "Pt": 15.2}}, "ground_state": {"method": "r²SCAN", "program": "our DFT code", "energy_above_hull_meV_per_atom": 20, "magnetic_order": "none"}, "run_times": {"this_property": ["Our DFT code, r²SCAN single point with Bader charges (12 atoms, 486 k-points): 69 s on 4 vCPUs (Intel Xeon)."]}}